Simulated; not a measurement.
{"formula": "MgMn2(PO4)2F2", "space_group": "P1", "property": "magnetic ordering temperature, exchange couplings and magnons", "method": {"name": "r²SCAN+U (U = 1.7 eV on Mn) fit to collinear orders' energies, with a classical Monte Carlo", "program": "The DFT code and UppASD 6.0.2", "known_error": "On oxides and fluorides with a U it was mostly too low, and came within a quarter of the measured ordering temperature for 7 of 9 in our first test but only 1 of 11 in a second, where it gave 0.1 to 2 times the measured one, and it was far too high for a ferromagnetic iodide."}, "notes": ["The couplings are from the energies of collinear orders, with the relaxed crystal held. 27 runs were made, in cells of up to 30 atoms. The k-meshes have 30 to 60 points.", "The Curie–Weiss temperature is much rougher than an ordering temperature, and can have the wrong sign where couplings compete.", "A coupling's neighbours are the number of such pairs that an atom of its first site has, on average.", "With the same couplings, quantum spins S would have mean-field and Curie–Weiss temperatures (S + 1)/S times as large as these classical ones.", "With a U the couplings and magnons may still be too strong. Classical spins order too low, which can hide that in the temperature.", "An element's sites are numbered as they come in the structure.", "The remaining notes are on the crystal's structure and ground state.", "In our tests on oxides, the gap in r²SCAN with a U missed measured ones by 0.5 eV on average, and was about as often too wide as too narrow.", "r²SCAN+U can choose the wrong magnetic order, or give one to a crystal that really has none."], "structure": {"cell": {"a": 5.129, "b": 5.35, "c": 7.379, "alpha": 107.37, "beta": 108.01, "gamma": 98.68}, "sites": [["Mg", "1a", 0, 0, 0], ["Mn", "1a", 0.4582, 0.7476, 0.176], ["Mn", "1a", 0.9547, 0.2608, 0.6555], ["P", "1a", 0.366, 0.3091, 0.406], ["P", "1a", 0.5506, 0.2154, 0.9289], ["O", "1a", 0.2215, 0.1121, 0.8232], ["O", "1a", 0.2341, 0.3904, 0.5662], ["O", "1a", 0.2588, 0.4124, 0.2312], ["O", "1a", 0.2628, 0.9926, 0.288], ["O", "1a", 0.6379, 0.5255, 0.0303], ["O", "1a", 0.6505, 0.0648, 0.0733], ["O", "1a", 0.6899, 0.4105, 0.5136], ["O", "1a", 0.71, 0.1318, 0.7821], ["F", "1a", 0.12, 0.6569, 0.927], ["F", "1a", 0.7788, 0.887, 0.4146]], "relaxed_in": "r²SCAN+U (U = 1.7 eV on Mn)", "starting_structure": "a calculated one from the Materials Project"}, "values": {"curie_temperature_K": 15, "mean_field_temperature_K": 35, "curie_weiss_temperature_K": 35, "model_keeps_the_order": true, "magnon_bandwidth_meV": 8.3, "spin_wave_stiffness_meV_Å2": 4.4, "exchange_stiffness_pJ_per_m": 0.08, "mean_spins_with_what_they_induce_μB": {"Mn1": 4.0, "Mn2": 4.0}, "chief_couplings": [{"pair": "Mn1–Mn2", "distance_Å": 3.61, "neighbours": 1, "J_meV": 5.55}, {"pair": "Mn1–Mn2", "distance_Å": 3.75, "neighbours": 1, "J_meV": -0.11}, {"pair": "Mn1–Mn2", "distance_Å": 5.27, "neighbours": 1, "J_meV": 0.38}, {"pair": "Mn1–Mn2", "distance_Å": 5.36, "neighbours": 1, "J_meV": 1.02}, {"pair": "Mn1–Mn2", "distance_Å": 5.49, "neighbours": 1, "J_meV": 0.93}, {"pair": "Mn1–Mn2", "distance_Å": 5.59, "neighbours": 1, "J_meV": 0.06}, {"pair": "Mn1–Mn2", "distance_Å": 5.92, "neighbours": 1, "J_meV": -0.58}, {"pair": "Mn1–Mn2", "distance_Å": 6.25, "neighbours": 1, "J_meV": 0.65}, {"pair": "Mn2–Mn2", "distance_Å": 5.13, "neighbours": 2, "J_meV": 0.59}, {"pair": "Mn2–Mn2", "distance_Å": 7.36, "neighbours": 2, "J_meV": -0.11}, {"pair": "Mn1–Mn1", "distance_Å": 5.35, "neighbours": 2, "J_meV": 0.66}]}, "ground_state": {"method": "r²SCAN+U", "program": "dft", "energy_above_hull_meV_per_atom": 74, "magnetic_order": "ferromagnetic"}, "notes_on_the_results": {"notes": ["They are fitted to E = −Σ J e·e over pairs of unit vectors, so a positive J favours parallel spins. There are 16 couplings, out to 7.4 Å, which take in those of longer bonds. Of the couplings, 5 are too small to tell from none, and taken as none. The fit has no separate term for 3 bonds within that reach, the shortest at 7.07 Å, so their couplings are either missing or taken in by others. The fit misses the energies by 0.03 meV per spin, where those energies span 8.1 meV per spin.", "All of one atom's couplings add up to: Mn1 +9.21, Mn2 +8.84 meV.", "In the model this order is stable against every small turn, so no spiral, canting or other order lies lower.", "The magnons are from linear spin-wave theory without anisotropy. Their stiffness is the geometric mean of three principal values that run from 0.52 to 20 meV Å².", "The remaining notes are on the crystal's structure and ground state.", "Another structure of this formula, one from the Materials Project in space group P-1, lies 18 meV per atom below the crystal."]}, "run_times": {"this_property": ["r²SCAN+U single point, 27 runs (spin-polarised): from 11 s (15 atoms, 60 k-points) to 33 s (30 atoms, 36 k-points) on 16 vCPUs (AMD EPYC), summing to 8.4 min.", "UppASD, classical Heisenberg Monte Carlo temperature scan with the model's ground state and spin waves (2 spins and 11 couplings per cell, supercells of some thousands of spins): 25 s on 16 vCPUs (AMD EPYC).", "Together these used 2.4 vCPU-hours."]}}